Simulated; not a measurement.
{"formula": "Ag3Sc3AlSe8", "space_group": "R-3m", "property": "plasma frequency and Fermi velocity", "method": {"name": "r²SCAN", "program": "The DFT code and BoltzTraP2 26.3.1", "known_error": "In our tests on 28 metals, its plasma frequencies missed the measured ones by 13% in the median and were mostly too high, most of all in the magnets Fe and FeSn, at 1.7 and 2.6 times the measured."}, "notes": ["BoltzTraP2 interpolated the bands from 189 irreducible k-points. The sums over the Fermi surface are at 300 K, without spin–orbit coupling. The plasma frequency is Drude's, unscreened. All electrons are taken to have one mean free path λ, which isn't calculated. Correlations that make electrons heavier are left out."], "values": {"plasma_frequency_eV": 2.31, "rms_fermi_velocity_1e5_m_per_s": 4.08, "resistivity_times_mean_free_path_1e-16_ohm_m2": 40.1, "lowest_plasma_frequency_eV": 2.22, "highest_plasma_frequency_eV": 2.35, "resistivity_times_mean_free_path_along_best_axis_1e-16_ohm_m2": 38.6, "resistivity_times_mean_free_path_along_worst_axis_1e-16_ohm_m2": 43.5}, "structure": {"cell": {"a": 7.752, "c": 19.571}, "sites": [["Ag", "9d", 0.5, 0, 0.5], ["Sc", "9e", 0.5, 0, 0], ["Al", "3a", 0, 0, 0], ["Se", "6c", 0, 0, 0.2578], ["Se", "18h", 0.1586, 0.8414, 0.0755]], "relaxed_in": "r²SCAN", "starting_structure": "a calculated one from the Alexandria database"}, "ground_state": {"method": "r²SCAN", "program": "dft", "energy_above_hull_meV_per_atom": 86, "magnetic_order": "none"}, "notes_on_the_results": {"notes": ["The plasma frequency is 2.35 eV in the ab plane and 2.22 along c, with a root mean square of 2.31. On their own k-mesh, these sums have 0.28 states per eV and atom at the Fermi level.", "The resistivity times λ is 38.6 × 10⁻¹⁶ Ω m² in the ab plane and 43.5 along c, with a harmonic mean of 40.1.", "The remaining notes are on the crystal's structure and ground state.", "The ground state's Fermi level lies about 0.3 eV below a gap of about 1.1 eV, with 1 hole between them for every 15 atoms."]}, "run_times": {"this_property": ["r²SCAN single point with band energies, 5 runs (15 atoms, 5×5×5 k-mesh): from 12 s (bands at 32 k-points) to 50 s (bands at 320 k-points) on 16 vCPUs (Intel Xeon), summing to 2.5 min.", "BoltzTraP2, band interpolation and Boltzmann transport, 3 runs (15 atoms, 5 bands): from 3 s (32 irreducible k-points) to 4 s (189 irreducible k-points) on 4 vCPUs (AMD EPYC), summing to 11 s.", "Together these used 40 vCPU-minutes."]}}